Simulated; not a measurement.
{"formula": "SrCrZr2N4", "space_group": "Cmcm", "property": "relaxed structure and formation energy", "method": {"name": "r²SCAN", "program": "dft", "known_error": "On magnetic metals in our tests, it missed measured formation enthalpies by 0.08 eV per atom and volumes by 2% on average. Its competing phases and elements may have used any of our builds. Put on one zero, their energies agreed within 0.13 meV per atom in nine of ten, but about one magnetic run in fifty ended in another state."}, "notes": ["A learned potential took the relaxation's first steps, and DFT finished it. No distortion of lower symmetry was looked for, except any that an order of spins or orbitals brings, so the crystal may be unstable against one.", "The hull is built from a list of measured and predicted phases of these elements, in the same method. Most of those were relaxed by a learned potential and then loosely by DFT, which in a few left the potential's cell as it was.", "In our tests the cohesive energies of 22 transition metals missed by 0.4 eV per atom on average, and a compound carries its elements' errors in proportion.", "The states at the Fermi level are averaged over about 0.1 eV.", "A label such as N1 counts that element's sites, in the structure's order.", "Our list of phases has no other structure of this formula, so none was compared.", "A non-collinear magnetic order, of which none was calculated, may be lower.", "r²SCAN can give a metal moments that are too large, or that the real one lacks, and can choose the wrong order."], "caution": "Some of these results are doubtful; see the notes after them.", "structure": {"cell": {"a": 3.285, "b": 11.35, "c": 11.265}, "sites": [["Sr", "4c", 0, 0.0954, 0.25], ["Cr", "4c", 0, 0.8274, 0.25], ["Zr", "8f", 0, 0.3692, 0.0428], ["N", "4a", 0, 0, 0], ["N", "4c", 0, 0.4142, 0.25], ["N", "8f", 0, 0.263, 0.6124]], "relaxed_in": "r²SCAN", "before_relaxation": {"source": "a calculated one from the Alexandria database", "space_group": "Cmcm", "cell": {"a": 3.291, "b": 11.407, "c": 11.293}, "sites": [["Sr", "4c", 0, 0.0947, 0.25], ["Cr", "4c", 0, 0.8286, 0.25], ["Zr", "8f", 0, 0.3677, 0.0438], ["N", "4a", 0, 0, 0], ["N", "4c", 0, 0.4123, 0.25], ["N", "8f", 0, 0.2615, 0.6143]]}}, "values": {"formation_energy_eV_per_atom": -1.438, "energy_above_hull_meV_per_atom": 56, "cohesive_energy_eV_per_atom": 5.92, "band_gap_eV": 0.0, "states_at_fermi_level_per_eV_per_atom": 0.31, "unenhanced_sommerfeld_coefficient_mJ_per_K2_per_mol_of_atoms": 0.74, "density_g_per_cm3": 5.98, "volume_Å3_per_atom": 13.13, "magnetic_order": "antiferromagnetic", "kind_of_order_is_decided_in_this_method": true, "net_moment_μB_per_formula_unit": 0.0, "dimensions_of_bonding": 3, "is_polar": false, "nearest_neighbours_Å": {"Cr–N": 1.86, "Zr–N": 2.12, "Sr–N": 2.63}, "neighbours": {"Sr": "8 N (2 at 2.63, 4 at 2.77 and 2 at 3.02 Å) [1 more N at 3.62 Å]", "Cr": "4 N (2 at 1.86 and 2 at 1.92 Å) and 4 Zr at 2.89 Å [CrN₄ tetrahedron, angles 106 to 118°]", "Zr": "6 N at 2.12 to 2.39 Å, 2 Cr at 2.89 Å and 5 Zr (1 at 3.12, 2 at 3.29 and 2 at 3.31 Å) [ZrN₆ octahedron, uneven bonds, angles 79 to 101°]", "N1": "4 Zr at 2.27 Å and 2 Sr at 3.02 Å", "N2": "2 Cr at 1.92 Å (118° apart), 2 Zr at 2.39 Å and 2 Sr at 2.63 Å", "N3": "1 Cr at 1.86 Å, 3 Zr (1 at 2.12 and 2 at 2.36 Å) and 2 Sr at 2.77 Å"}, "shortest_distances_of_other_pairs_Å": {"Sr–Cr": 3.04, "Sr–Sr": 3.29, "Cr–Cr": 3.29, "Sr–Zr": 3.71}, "lowest_mixture_of_other_formulas": [{"formula": "ZrN", "space_group": "P6_3/mmc", "share_of_atoms": 0.5, "formation_energy_eV_per_atom": -1.953, "structure_is_from": "our own calculations"}, {"formula": "Sr2CrN3", "space_group": "P-1", "share_of_atoms": 0.375, "formation_energy_eV_per_atom": -1.094}, {"formula": "CrN", "space_group": "Fm-3m", "share_of_atoms": 0.125, "formation_energy_eV_per_atom": -0.862, "structure_is_from": "the Materials Project"}], "energy_above_that_mixture_meV_per_atom": 56}, "notes_on_the_results": {"notes": ["Through its 8 N, Sr shares faces with 2 Sr, edges with 3 Cr and 10 Zr, and corners with 2 Sr, 2 Cr and 4 Zr. Through its 4 N, Cr shares edges with 3 Sr and 4 Zr, and corners with 2 Sr, 2 Cr (Cr–N–Cr 118°) and 2 Zr. Through its 6 N, Zr shares edges with 5 Sr, 2 Cr and 5 Zr, and corners with 2 Sr, 1 Cr and 3 Zr (Zr–N–Zr 155 to 180°).", "The formation energy is relative to fcc Sr (ferromagnetic in r²SCAN, unlike the real metal; the moments lower that metal by about 8 meV per Sr atom), antiferromagnetic bcc Cr, ω-Zr (lower in r²SCAN than its usual form) and N₂ molecules.", "The ZrN in the mixture lies 16 meV per atom below a measured form, which is in space group Fm-3m (COD 1538058).", "Without a U, r²SCAN may turn an insulating nitride with moments into a metal: in our tests HSE06 opened a gap of over 0.3 eV in 12 of 40 such metals."]}, "run_times": {"relaxation_and_ground_state": ["The learned potential PET-OMat, first guess at the structure, which DFT may not use (16 atoms): 7 s on 4 vCPUs (AMD EPYC).", "r²SCAN single point, 2 runs (16 atoms): 15 s (240 k-points, light settings) and 17 s (48 k-points, spin-polarised) on 4 vCPUs (AMD EPYC).", "r²SCAN single point, 23 runs (spin-polarised): from 11 s (16 atoms, 240 k-points, light settings) to 3.5 min (64 atoms, 144 k-points) on 16 vCPUs (AMD EPYC), summing to 14 min.", "r²SCAN relaxation, 3 runs (spin-polarised): from 23 s (16 atoms, 192 k-points, 7 steps) to 82 s (64 atoms, 48 k-points, 5 steps) on 16 vCPUs (AMD EPYC), summing to 2.6 min.", "r²SCAN single point with band energies (32 atoms, 288 k-points, bands at 129 k-points, spin-polarised): 98 s on 16 vCPUs (AMD EPYC).", "Together these used 5.0 vCPU-hours."]}}